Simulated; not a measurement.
{"formula": "Ca4PbPo5", "space_group": "I4/mmm", "property": "refractive index and optical absorption", "method": {"name": "r²SCAN with spin–orbit coupling, by independent particles, with the shift that would give HSE06's gap without the coupling, and without excitons, local fields or phonons", "program": "dft", "known_error": "In our tests it missed 15 measured gaps of compounds of Tl, Pb or Bi by 0.4 eV on average, mostly too low, and eight refractive indices were 4% too high."}, "notes": ["Each transition is smeared by 0.1 eV, which limits how well an onset is placed.", "The remaining notes are on the crystal's structure and ground state.", "Nearly all the compounds of Po from which the hull is built are copies of like elements' compounds, so a missing competing phase is likelier than usual.", "The ground state's two gaps alone don't show whether spin–orbit coupling has inverted the bands.", "Without spin–orbit coupling, the gap in r²SCAN+rVV10 of a compound of Pb, Bi or Po can be far wider than the real one, as it is in PbTe and Bi₂Te₃.", "With spin–orbit coupling a gap in r²SCAN+rVV10 is usually too narrow, unless the bands are inverted, so it needn't be nearer the real one than the gap without."], "caution": "Some of these results are doubtful; see the notes after them.", "values": {"refractive_index_at_long_wavelengths": 3.95, "electronic_permittivity": 16.1, "refractive_index_at_589_nm": 2.68, "refractive_index_at_589_nm_by_polarisation": {"across c": 2.18, "along c": 3.67}, "birefringence_at_long_wavelengths": 1.381, "birefringence_at_589_nm": 1.49, "abbe_number": null, "onset_of_direct_absorption_at_1_per_μm_eV": 0.44, "onset_above_band_gap_eV": 0.16, "onset_of_direct_absorption_at_10_per_μm_eV": 1.24, "direct_absorption_at_589_nm_per_μm": 20, "efficiency_of_an_ideal_solar_cell_0.5_μm_thick_by_direct_absorption_percent": 3.8}, "structure": {"cell": {"a": 4.617, "c": 32.703}, "sites": [["Ca", "4e", 0, 0, 0.2008], ["Ca", "4e", 0, 0, 0.3996], ["Pb", "2a", 0, 0, 0], ["Po", "2b", 0, 0, 0.5], ["Po", "4e", 0, 0, 0.1011], ["Po", "4e", 0, 0, 0.2999]], "relaxed_in": "r²SCAN+rVV10", "starting_structure": "a guess, made by putting other elements into another crystal's structure, with its cell estimated from like compounds, by learned potentials and a fit to DFT's volumes"}, "ground_state": {"method": "r²SCAN+rVV10", "program": "dft", "energy_above_hull_meV_per_atom": 8, "magnetic_order": "none"}, "notes_on_the_results": {"notes": ["Every transition is moved up by 0.10 eV, which without the coupling would make the least direct gap 1.30 eV, as in HSE06. The coupling narrows r²SCAN's least direct gap by 0.86 eV, to 0.34 eV, which the shift makes 0.44 eV. It narrows r²SCAN's band gap by 1.03 eV, and the same change turns the 1.30 eV in HSE06 into 0.28 eV.", "Some polarisation reaches 1 per μm at 0.44 eV, and at 1.51 eV all of them do, a spread of 1.07 eV. By axis, it is first reached at 0.44 eV across c and 1.51 eV along c.", "Up to 7 eV, the mean ε₂, smoothed by 0.1 eV, has peaks of 6.5 at 0.5 eV, 15 at 1.6 eV and 13 at 3.1 eV.", "Light of 589 nm lies above the direct gap, so the index there is the real part of a complex one, which we haven't tested and which can change fast with the wavelength. The mean index rises by 0.5631 from 656 to 486 nm, for an Abbe number of 3.0, which doesn't count, since the crystal absorbs at or near those wavelengths.", "The mean indices, the absorption, its onsets and the efficiency are from n and k averaged over the three principal polarisations, whose permittivities are the eigenvalues of the complex tensor. The electronic permittivity is the mean of those eigenvalues in the static limit, and so needn't be the mean index squared. At 589 nm the three polarisations have indices of 2.18, 2.18 and 3.67, and coefficients 4πk/λ of 27, 27 and 6.5 per μm. Where the polarisations differ much, a real film or powder can be far from their mean, depending on its grains' size and orientation.", "Sunlight (AM1.5G) offers 69.0 mA/cm² above the band gap of 0.28 eV, of which a film 500 nm thick on a mirror, with no reflection at its front, absorbs 66.2 by direct transitions. With only the radiative loss of a perfect absorber with that gap, a film's efficiency would be 3.8%.", "Without the coupling, by the same functional and shift, absorption would reach 1 per μm at 1.35 eV, which is 0.05 eV above its band gap of 1.30 eV; the spread between polarisations would be 1.37 eV; at 589 nm the absorption would be 44 per μm and the index 3.54; a film's efficiency would be 31.4%."]}, "run_times": {"this_property": ["r²SCAN single point, 2 runs (10 atoms): 4 s (25 k-points) and 12 s (128 k-points) on 4 vCPUs (AMD EPYC).", "r²SCAN single point with band energies, 2 runs (10 atoms, 25 k-points): 11 s (bands at 34 k-points) and 17 s (bands at 50 k-points) on 4 vCPUs (AMD EPYC).", "HSE06 single point with band energies (10 atoms, 49 k-points, bands at 3 k-points): 2.1 min on 16 vCPUs (Intel Xeon).", "r²SCAN+SOC single point with band energies (10 atoms, 25 k-points, with a search for the band edges over many further k-points): 2.4 min on 16 vCPUs (AMD EPYC).", "r²SCAN+SOC ground state and band symmetries (10 atoms, 6×6×6 k-mesh): 1.9 min on 16 vCPUs (Intel Xeon).", "r²SCAN+SOC single point with independent-particle optics (10 atoms, 144 k-points, 3,888-point k-mesh for the optics, 160 empty bands): 32 min on 32 vCPUs (AMD EPYC).", "r²SCAN single point with independent-particle optics (10 atoms, 144 k-points, 3,888-point k-mesh for the optics, 80 empty bands): 2.5 min on 16 vCPUs (AMD EPYC).", "r²SCAN single point with independent-particle optics (10 atoms, 49 k-points, 80 empty bands, k·p interpolation between the k-points): 2.0 min on 4 vCPUs (AMD EPYC).", "Together these used 20 vCPU-hours."]}}